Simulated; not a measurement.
{"formula": "La3Ag2Al7", "space_group": "R-3m", "property": "optical response and colour of a metal", "method": {"name": "r²SCAN", "program": "dft", "known_error": "In our tests on 21 metals, its reflectance near 633 nm missed the measured one by 4 percentage points in the median, but by 19 to 28 in copper, TiN and AuAl₂, and in an earlier test by 38 in VN."}, "notes": ["The spectrum is that of independent particles, without local fields or spin–orbit coupling. The free electrons' damping isn't calculated, but taken as 0.1 eV. The transitions between bands are smeared by 0.1 eV, and their lifetimes, which would smooth peaks and dips, are left out.", "A reflectance is a flat surface's at normal incidence, and the colour is that of its mirror reflection in daylight. They and ε are means over polarisations. The film is free-standing and has that mean ε, and the sunlight is AM1.5G. The sphere is far smaller than the wavelength, and a value for a range is a mean over photon energy.", "r²SCAN misplaces the f levels of La, so the transitions from or to them are unreliable.", "The lowest plasmon is taken as the first energy at which ε₁ rises through zero with an ε₂ under 2, or under 5 if that zero is sharp. The strongest peak of energy loss can lie far higher. Over 8 eV ε₁ often grazes zero, so the plasmon can be many eV wide, and another zero could have counted. Its energy hasn't been tested against measurement."], "values": {"unscreened_plasma_energy_of_free_electrons_eV": 3.38, "least_unscreened_plasma_energy_over_polarisations_eV": 2.88, "polarisation_of_plasmon_and_onset": "across c", "lowest_plasmon_eV": 12.8, "interband_onset_eV": null, "reflectance_percent": {"450 nm": 60, "550 nm": 62, "633 nm": 63, "650 nm": 62}, "permittivity_at_633_nm": {"ε1": -2.9, "ε2": 33}, "interband_ε2": {"0.5 eV": 48, "0.75 eV": 36, "1 eV": 40, "1.25 eV": 36, "1.5 eV": 33, "2 eV": 31, "3 eV": 15, "5 eV": 8.0}, "plasmonic_quality_−ε1/ε2_at_633_nm": 0.09, "colour_CIELAB": {"L*": 83, "a*": -1, "b*": 2, "C*": 2}, "sunlight_absorbed_by_an_opaque_piece_percent": 39, "daylight_through_a_10_nm_film_percent": 15, "width_of_hyperbolic_range_eV": 0.0, "absorption_of_a_small_sphere_in_water_um2_per_um3": {"400 to 700 nm": 12, "700 to 1350 nm": 3.8}, "mean_interband_ε2_from_800_to_2500_nm": 37}, "structure": {"cell": {"a": 5.7, "c": 27.055}, "sites": [["La", "3a", 0, 0, 0], ["La", "6c", 0, 0, 0.1426], ["Ag", "6c", 0, 0, 0.3362], ["Al", "3b", 0, 0, 0.5], ["Al", "18h", 0.1629, 0.8371, 0.2522]], "relaxed_in": "r²SCAN", "starting_structure": "a calculated one from the Open Quantum Materials Database"}, "ground_state": {"method": "r²SCAN", "program": "dft", "energy_above_hull_meV_per_atom": 0, "magnetic_order": "none"}, "notes_on_the_results": {"notes": ["The free electrons' plasma energy is 3.38 eV (3.6 across c and 2.9 along c). The plasmon is given for light polarised across c, where the crystal conducts best. That polarisation's ε₁ first rises through zero at 0.71 eV, but with an ε₂ of 39 that is too damped to count as a plasmon. The lowest zero that is sharp, or has little loss, is the plasmon at 12.80 eV.", "For light polarised across c, the ε₂ of the transitions between bands is already over 1 at 0.3 eV, the lowest energy that is looked at, so no onset is given. A clear window, in which it stays under 1 just above the plasmon, is looked for only where the plasmon lies under 5 eV.", "At 633 nm, depending on the polarisation, it reflects 61% across c and 65% along c, a contrast of 4 points.", "The absorption of a small sphere of it in water has no strong, clear peak between 0.5 and 5 eV, but rises to 64 μm² per μm³ by 5 eV. The sphere's plasmon needs ε₁ near −3.5 and a small ε₂.", "From 0.56 eV to 0.71 eV, ε₁ is negative for one polarisation and positive for another. But to count as hyperbolic it has to be larger in size than ε₂ in both, and no such range is 0.05 eV wide. Within that stretch it comes nearest at 0.64 eV, where ε is −7.2 + 42i across c and 7.3 + 41i along c."]}, "run_times": {"this_property": ["r²SCAN single point with independent-particle optics (12 atoms, 256 k-points, 157 bands, k·p interpolation between the k-points): 92 s on 4 vCPUs (AMD EPYC)."]}}